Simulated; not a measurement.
{"formula": "TlPuO3", "space_group": "Fd-3m", "property": "band gap", "method": {"name": "HSE06, without phonons or spin–orbit coupling", "program": "dft", "known_error": "We have no test on such magnets, and in our tests on four magnetic dioxides of actinides HSE06 missed the measured gap by 0.3 eV on average."}, "notes": ["Spin–orbit coupling, which is left out, may narrow this gap.", "In our tests on 202 insulators with thallium, it took 0.15 eV off the gap in the median, and up to 1.0.", "HSE06 with spin–orbit coupling isn't set up here for magnets.", "The remaining notes are on the crystal's structure and ground state.", "A partly filled 5f shell has several states in r²SCAN, and a calculation can end in one that is up to 0.1 eV per atom above the lowest, with another gap and another ranking of the magnetic orders.", "r²SCAN puts the filled 5f levels of plutonium too high and the empty ones too low, so the real gap may be much wider than r²SCAN's, as it was by 1.5 to 2 eV in our tests of three dioxides.", "r²SCAN can choose the wrong magnetic order, or give one to a crystal that really has none."], "caution": "Some of these results are doubtful; see the notes after them.", "values": {"band_gap_eV": 1.59, "gap_type": "direct", "valence_top_at": "Γ", "conduction_bottom_at": "Γ", "least_direct_gap_eV": 1.59, "band_gap_with_spin_orbit_eV": null}, "structure": {"origin_choice": 2, "cell": {"a": 11.259}, "sites": [["Tl", "16c", 0, 0, 0], ["Pu", "16d", 0.5, 0.5, 0.5], ["O", "48f", 0.4305, 0.125, 0.125]], "relaxed_in": "r²SCAN", "starting_structure": "a calculated one from the Alexandria database"}, "ground_state": {"method": "r²SCAN", "program": "dft", "energy_above_hull_meV_per_atom": 115, "band_gap_eV": 0.11, "band_gap_with_spin_orbit_eV": 0.0, "magnetic_order": "ferromagnetic"}, "notes_on_the_results": {"notes": ["Both edges belong to the majority spin.", "HSE06's state is the lower of two that were found with the d or f orbitals filled differently, by 2 meV per atom.", "The remaining notes are on the crystal's structure and ground state.", "Another structure of this formula, one from the Materials Project in space group P4/mbm, lies 8 meV per atom below the crystal.", "The ground state's moments on plutonium are the spins alone, without the orbital moments that spin–orbit coupling brings. The real moments on plutonium, and their order, may be quite different, or they may vanish."]}, "run_times": {"this_property": ["HSE06 single point with band energies, 2 runs (20 atoms, 3×3×3 k-mesh, bands at 3 k-points, spin-polarised): 2.0 to 4.3 min each on 16 vCPUs (AMD EPYC).", "PBEsol+U single point, 2 runs (20 atoms, 2×2×2 k-mesh, spin-polarised): 7 to 9 s each on 4 vCPUs (AMD EPYC).", "PBEsol+U search for the lowest filling of the orbitals (20 atoms, 2×2×2 k-mesh, spin-polarised, light settings): 4.7 min on 4 vCPUs (AMD EPYC).", "Together these used 2.0 vCPU-hours."]}}